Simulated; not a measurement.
{"formula": "Rb2U2TiS6", "space_group": "C2/m", "property": "band gap", "method": {"name": "HSE06, without phonons or spin–orbit coupling", "program": "dft", "known_error": "We have no test on such magnets, and in our tests on four magnetic dioxides of actinides HSE06 missed the measured gap by 0.3 eV on average."}, "notes": ["The least direct gap is taken within one spin.", "HSE06 can hold up moments and open a false gap in a compound that is really a metal, as many with one d electron or a mixed valence are.", "HSE06 with spin–orbit coupling isn't set up here for magnets.", "Spin–orbit coupling, which is left out, splits a partly filled f shell, and may change this gap markedly.", "Coordinates of k are in the reciprocal axes of the conventional cell.", "The remaining notes are on the crystal's structure and ground state.", "A partly filled 5f shell has several states in r²SCAN, and a calculation can end in one that is up to 0.1 eV per atom above the lowest, with another gap and another ranking of the magnetic orders.", "The ground state's moments on uranium are the spins alone, without the orbital moments that spin–orbit coupling brings. The real moments on uranium, and their order, may be quite different, or they may vanish.", "r²SCAN puts the filled 5f levels of uranium too high and the empty ones too low, which can close a gap, and then makes its magnetic order unreliable.", "Without a U, r²SCAN+rVV10 can turn an insulating sulfide or selenide with moments into a metal, as r²SCAN did GaV₄S₈ in our tests, though most such metals had no gap in HSE06 either.", "r²SCAN+rVV10 can give a metal moments that are too large, or that the real one lacks, and can choose the wrong order."], "caution": "The crystal's structure or ground state is in some doubt; see the notes after the results.", "structure": {"cell": {"a": 6.812, "b": 11.554, "c": 8.101, "beta": 106.31}, "sites": [["Rb", "4g", 0, 0.1688, 0], ["U", "4h", 0, 0.332, 0.5], ["Ti", "2c", 0, 0, 0.5], ["S", "4i", 0.2487, 0, 0.3172], ["S", "8j", 0.2234, 0.157, 0.6887]], "relaxed_in": "r²SCAN+rVV10", "starting_structure": "a calculated one from the Alexandria database"}, "values": {"band_gap_eV": 0.36, "gap_type": "indirect", "valence_top_at": "zone-boundary point k = (0, 1, 0.5)", "conduction_bottom_at": "zone-boundary point k = (0.5, 0.5, −0.5)", "least_direct_gap_eV": 0.62, "least_direct_gap_at": "zone-boundary point k = (0.5, 0.5, −0.5)", "band_gap_with_spin_orbit_eV": null}, "ground_state": {"method": "r²SCAN+rVV10", "program": "dft", "energy_above_hull_meV_per_atom": 38, "band_gap_eV": 0.0, "band_gap_with_spin_orbit_eV": 0.0, "magnetic_order": "ferromagnetic", "kind_of_order_is_decided_in_this_method": false}, "notes_on_the_results": {"notes": ["Both edges belong to the majority spin.", "HSE06 was started in more than one way, since it can stay in whichever state of an open shell it begins with.", "The run that is given began from a filling of the orbitals that a search in PBEsol+U had found, with a U on the d or f orbitals in its semilocal first stage alone.", "It ends 0.5 meV per atom below the state that HSE06 reaches from r²SCAN+rVV10's moments alone, on the same structure.", "Its run allowed the orbitals less symmetry than the structure, which wasn't relaxed in that state.", "If they have broken that symmetry, a distortion would probably widen the gap, and an edge may lie at only some of the k-points that the structure makes equivalent.", "Another state of the electrons lies only 0.5 meV per atom above this one in HSE06, and has a gap of about 0.6 eV, so the result hangs on a very small difference in energy.", "The remaining notes are on the crystal's structure and ground state.", "The magnetic order is undecided, since the lowest states are too close to rank with confidence."]}, "run_times": {"this_property": ["HSE06 single point with band energies, 3 runs (11 atoms, 48 k-points, spin-polarised): from 5.4 min (bands at 9 k-points) to 58 min (bands at 8 k-points) on 16 vCPUs, summing to 76 min.", "PBEsol+U single point, 2 runs (11 atoms, 12 k-points, spin-polarised): 24 s to 2.4 min each on 4 vCPUs (Intel Xeon).", "PBEsol+U search for the lowest filling of the orbitals (11 atoms, 12 k-points, spin-polarised, light settings): 4.2 min on 4 vCPUs (Intel Xeon).", "Together these used 21 vCPU-hours."]}}